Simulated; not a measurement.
{"fragment": "O", "formula": "O", "covered_by": "Si*, 14 in the cell, or 14.4 a nm²", "face": "CsCl-type RuSi(110)", "about": "Part of a network of reactions for the thermal atomic layer deposition of RuSi on itself. The slab was cut from the crystal at rev-vdW-DF2's lattice (a = 2.931 Å), and is 6.3 Å thick, with its lowest 50% of atoms held and Ru and Si outermost. In rev-vdW-DF2 it had the lowest surface energy of 8 endings of 5 low-index faces that aren't polar, each in its smallest cell, at chemical potentials midway between those of the film's equilibria with its two neighbouring solids. In rev-vdW-DF2's tests of this slab with Cl, CO and an adatom, a finer k-mesh than the energies' moved an energy of adsorption by up to 0.03 eV (1.5%), a wider cell (where the site was the same) by 0.02 eV (1.1%), and more held layers by 0.04 eV (2.2%), where the percentages are of those energies' mean size. The film is taken to be this form of the crystal, though it may grow in another, or be amorphous.", "method": "Plane-wave PAW DFT in our DFT code. rev-vdW-DF2 made the structures and vibrations, from starts that learned potentials proposed, and r²SCAN+rVV10, optB88-vdW and RPBE are single points on those structures. optB88-vdW is close kin to rev-vdW-DF2, so their agreement shows little. RPBE has no dispersion, so it binds large fragments too weakly, to the slab and to each other. A star marks what is adsorbed. Energies are electronic, with no zero-point energy unless they say so. PET-MAD ran with D3 dispersion. The slab is Ru32Si32, with its lowest 32 atoms held, in a cell of 0.97 nm² by 22.5 Å, with a dipole correction. Its k-mesh is 2×2 shifted for structures and 3×3 for energies, which are extrapolated from a Gaussian smearing of 0.2 eV. Each energy had a search for lower electronic states. rev-vdW-DF2's also tested for a magnet, and the other methods have spin only where it found one. In a bond or a structure the slab's atoms are marked (s) and the layer's (l), and z is from the slab's highest atom under the layer alone. Atoms count as bonded within 1.22 times the sum of their covalent radii plus 0.1 Å, and hollows of different stacking aren't told apart. Wavenumbers are with the slab held still, so by the reduced mass the stretch of a bond to one of its atoms is too low, by up to about half where that atom is much the lighter. The layer is held still too, so the stretch of a heavy atom's bond to one of its light atoms can be several times too low. The layer serves as the surface. Its atoms stay near their places in the lowest arrangement found in which all touch the slab, and none of the slab's moves by over about 1.8 Å. Each energy is taken against that layer alone. Whatever the equation names is added to the whole layer. Whether such a layer would form, or last at a process's temperature, isn't tested here.", "the_layer_alone_in_rev-vdW-DF2": {"copies_by_their_bonds": {"Si to 1 Ru and 1 Si": 10, "Si to 2 Ru and 1 Si": 4}, "contacts_of_bonding_length_between_copies": {"Si–Si": 22}}, "known_errors": ["Against 9 binding energies of H, O and small molecules on Ru, Rh and Ir, derived from measurements, the mean absolute error was 0.33 eV (29% of the mean size) in rev-vdW-DF2, 0.49 (43%) in r²SCAN+rVV10, 0.33 (29%) in optB88-vdW and 0.29 (25%) in RPBE. In rev-vdW-DF2, all of them were too strong. RPBE's error is mostly that of NH₃ and two alkanes, which it binds too weakly or not at all. In rev-vdW-DF2, 7 differences between them of over 0.2 eV (0.61 on average) were 25% off, and 100% had the right sign. So rev-vdW-DF2 missed our pass mark (0.2 eV and 25%, with differences under 50% off and 85% right in sign). Trends between faces are barely tested. No measured case had a halogen, a precursor or a large ligand, or was on Mo or a compound.", "That check is of clean faces. Among spectators only two values were checked, water's binding among O on Ru and CO's barrier to burning among O on Rh (with 0.44 of a layer, against the measured 0.5), and the mean absolute error was 0.18 eV (20% of the mean size) in rev-vdW-DF2, 0.33 (37%) in r²SCAN+rVV10, 0.18 (21%) in optB88-vdW and 0.27 (30%) in RPBE. These are too few for a pass.", "A lower arrangement may exist. A fragment that is no step's reactant has seldom had such a start.", "Of 161 random states and tops on covered faces, a search twice as long from another seed found one lower by over 0.1 eV for 29 (18%), by 1.12 eV at most, and only a higher one for 25. It found one for 1 of the 2 that had none.", "In 14 random cases with no spin in the narrower cells, VASP's r²SCAN+rVV10 gave the saddles' heights over their two ends within 0.008 eV of this program's on average (1.0% of their mean size), and 0.04 eV at worst."], "search": "The learned potential PET-MAD relaxed 32 starts. Another learned potential relaxed the lowest again, with more starts. DFT relaxed 2 of the proposed structures.", "reaction": "H2O(g) → O* + H2(g)", "its_energy_eV": {"covered": {"rev-vdW-DF2": -1.47, "r²SCAN+rVV10": -1.61, "optB88-vdW": -1.66, "RPBE": -1.04, "range": "0.62 eV, 43% of their mean size (0.19 eV without RPBE)", "signs": "agree"}, "clean": {"rev-vdW-DF2": -0.23, "r²SCAN+rVV10": -0.3, "optB88-vdW": -0.33, "RPBE": 0.26}}, "rise_from_the_clean_face_eV": {"rev-vdW-DF2": -1.24, "r²SCAN+rVV10": -1.31, "optB88-vdW": -1.34, "RPBE": -1.3, "range": "0.10 eV, 8% of their mean size (0.10 eV without RPBE)", "signs": "agree"}, "in_rev-vdW-DF2": {"bonded": "O to 2 Si", "bonded_on_the_clean_face": "O to 2 Ru and 1 Si", "bonds_to_the_slab_Å": {"O1–Si(l)": [1.68, 1.7]}, "bader_charge_e": -1.63, "work_function_eV": {"the_layer_alone": 4.31, "with_it": 4.41}, "wavenumbers_cm-1": "226 474 670", "structure_Å": "O1 0.00 0.00 3.07; Si(l) 1.39 0.44 2.20; Si(l) -1.47 -0.09 2.27"}, "run_times": ["a search for a fragment's layers with the learned potential PET-MAD (84 atoms): 1,604 s on 16 vCPUs (AMD EPYC).", "anneals by molecular dynamics, and relaxations with a learned potential, and not DFT (78 atoms): 102 s on one shared H100.", "relaxations with a learned potential, and not DFT, 2 runs (78 to 79 atoms): 2 to 6 s each on one shared H100.", "rev-vdW-DF2 relaxation of a slab in our DFT code, 7 runs (78 to 79 atoms): 46 to 91 s each on 16 vCPUs (AMD EPYC).", "rev-vdW-DF2 single point on a slab in our DFT code, with a search for lower electronic states, 3 runs (78 to 79 atoms): 16 to 235 s each on 16 vCPUs (AMD EPYC).", "a search for a fragment's poses with the learned potential PET-MAD (79 atoms): 77 s on 16 vCPUs (Intel Xeon).", "r²SCAN+rVV10 single point on a slab in our DFT code, with a search for lower electronic states, 2 runs (78 to 79 atoms): 97 to 140 s each on 16 vCPUs (AMD EPYC).", "optB88-vdW single point on a slab in our DFT code, with a search for lower electronic states, 2 runs (78 to 79 atoms): 28 to 36 s each on 16 vCPUs (AMD EPYC).", "RPBE single point on a slab in our DFT code, with a search for lower electronic states, 2 runs (78 to 79 atoms): 19 to 33 s each on 16 vCPUs (AMD EPYC).", "rev-vdW-DF2 force constants of an adsorbate by finite differences in our DFT code (79 atoms): 82 s on 16 vCPUs (Intel Xeon)."]}